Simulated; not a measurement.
{"material": "HfO2 with Gd on 12.5% of the cation sites and compensating vacancies on 3.12% of the O sites, as a (111) film at 0% biaxial strain", "series": ["HfO2 with 2n Gd on cation sites and n anion vacancies, in a cell of 32 formula units, as a (111) film at 0% strain: the number n changes", "Fluorite oxides with 4 Gd on cation sites and 2 anion vacancies, in a cell of 32 formula units, as a (111) film at 0% strain: the host changes", "HfO2 with 4 X on cation sites and 2 anion vacancies, in a cell of 32 formula units, as a (111) film at 0% strain: the element X changes", "HfO2 with 4 Gd on cation sites and 2 anion vacancies, in a cell of 32 formula units, as a (111) film: the strain changes"], "method": "Plane-wave PAW DFT in our DFT code, with static nuclei, in a neutral periodic cell of 32 formula units, Hf28Gd4O62. Structures were searched with the learned potential PET-MAD, which also proposed the steps, and relaxed on r²SCAN+rVV10's forces at the k-point (¼, ¼, ¼). Values in r²SCAN, PBEsol and LDA are each relaxed again in that functional, on its own lattice, and HSE06's are single points on the r²SCAN+rVV10 structures. Energies, gaps and charges are taken on four k-points that include Γ, after a search for lower electronic states, which also tries spin in the main method, and in the others if the gap is narrow. A gap is between the last filled and the first empty level there, a defect's included. The smooth cutoff is centred at 570 eV, or 510 eV in HSE06. The film is a bulk cell with no surfaces, whose plane is held at this strain from the same composition's stress-free polar phase (positive is tensile). It can stretch and shear out of that plane. The polar phase's long axis is a, its polar and spacer layers alternate along b, and its polar axis is c. Space groups are those of the pure oxides. Each phase was tested for a plateau by relaxing its atoms further, towards 0.001 eV/Å, and then its cell if they moved, and any fall of over 0.5 meV per formula unit was kept. The cations are in one fixed quasi-random arrangement. The 4f shell of Gd is held in the core. Coordinations are Hoppe's effective ones, with their weighted bond lengths. PET-MAD tried each compensating vacancy or guest anion on each site in turn, separately in each stress-free phase. With several such vacancies that reaches only a few of their arrangements, so a phase's lowest one may lie several to tens of meV per formula unit under the one that is given. The search for the tetragonal phase leans against forms in which Hf and Zr lose their eighth bond, and of two searches for a sevenfold phase, one that keeps it whole is preferred to one that half collapses. Each rival phase is clamped to the same plane, in the lowest of the orientations that fit it best. The polar phase has the film's named orientation, and is listed again in its own lowest one, which is the fair match for its rivals. Lattices are in the first one's axes. The orientations that are tried follow the pure phase's shape and symmetry, so with dopants or vacancies an untried one can lie lower. Only a second search, over more orientations, found the monoclinic phase. The first search's cell relaxed to a structure nearer to the tetragonal phase, and ended 56.6 meV per formula unit lower in r²SCAN+rVV10. The other methods keep the main one's orientations, which needn't be their lowest, as the functionals differ in how far they favour a denser one. A phase that wasn't found may last in an orientation that fits less well. Two cells' levels are lined up by the mean electrostatic potential at their O atoms. There is no vibrational, surface or interface energy.", "known_errors": ["The checks against measurements give mean differences, for r²SCAN+rVV10 unless another method is named. Our marks were set beforehand. A value's is in brackets, and changes between compositions or stresses have to be within 50% of their size, with 80% going the right way.", "The polar phase's lattice constants, against measured ones of HfO2 with Ce, Y or Zr and of ZrO2: 0.6% off on 16 values (mark 1%). This met our marks.", "The HSE06 gap, against a film of Hf0.5Zr0.5O2: 6% too high on 1 value (mark 10%). This met our marks.", "The tetragonal phase's energy over the monoclinic's at 0 K, against the heats of that change in hot HfO2 and ZrO2: 28% too high on 2 values (mark 30%); the change is 98% off. This missed our marks.", "Whether the dopants with which one lab found a high remanent polarisation (Y, La, Sr, Ba, Nd, Sm and Er) favour polar over monoclinic HfO2, at 6.25%, more than those with a low one (Al, Ga, In, Mg, Co and Ni): 42 of 42 pairs go the right way. This met our marks. The order within either group wasn't tested.", "Which way HfO2's phases move with more Y, Sr, Ba, Mg or Ce, against experiment: 5 of 6 go the right way. This met our marks. The wrong one is Mg's.", "Other dopants weren't checked, nor the effects of vacancies or strain.", "VASP's r²SCAN+rVV10 differs by 6% on 23 energies (of 36 meV per formula unit on average).", "In undoped crystals, on 33 energies (of 47 meV per formula unit on average), the differences from the RPA are 6% for r²SCAN+rVV10, 33% for r²SCAN, 13% for PBEsol, 35% for LDA and 50% for HSE06.", "A doped cell's stress-free phases are searched twice, the second time harder. So a lower form may remain.", "Another quasi-random arrangement of the dopants changed 84 energies between phases by 24% on average, and 28 meV per formula unit at most."], "doubts": ["Some of these results are doubtful; see the notes after them."], "energy_over_the_polar_phase_meV_per_formula_unit": {"monoclinic (P2₁/c)": {"r²SCAN+rVV10": 82.2, "r²SCAN": 80.2, "PBEsol": 76.0, "LDA": 82.6, "HSE06": 97.4, "methods_agree_on_the_sign": "yes"}, "antipolar orthorhombic (Pbca)": {"r²SCAN+rVV10": -5.1, "r²SCAN": -3.4, "PBEsol": -3.2, "LDA": -3.0, "HSE06": -0.2, "methods_agree_on_the_sign": "too close to tell"}, "tetragonal (P4₂/nmc)": {"r²SCAN+rVV10": -9.3, "r²SCAN": -3.2, "PBEsol": -9.5, "LDA": -21.8, "HSE06": -8.0, "methods_agree_on_the_sign": "yes"}, "best-oriented polar": {"r²SCAN+rVV10": 0.0, "r²SCAN": 0.0, "PBEsol": 0.0, "LDA": 0.0, "HSE06": 0.0, "methods_agree_on_the_sign": "too close to tell"}}, "lowest_of_these": {"r²SCAN+rVV10": "tetragonal", "r²SCAN": "antipolar or tetragonal (within 2 meV)", "PBEsol": "tetragonal", "LDA": "tetragonal", "HSE06": "tetragonal"}, "changes": {"from": "HfO2 with Gd on 12.5% of the cation sites and compensating vacancies on 3.12% of the O sites, stress-free", "the monoclinic (P2₁/c) phase's energy over that of the polar phase in the film's named orientation, in meV per formula unit": {"r²SCAN+rVV10": 98.7, "r²SCAN": 111.9, "PBEsol": 106.5, "LDA": 100.9, "HSE06": 137.1, "methods_agree_on_the_sign": "yes"}, "the antipolar orthorhombic (Pbca) phase's energy over that of the polar phase in the film's named orientation, in meV per formula unit": {"r²SCAN+rVV10": -1.0, "r²SCAN": -1.4, "PBEsol": -1.0, "LDA": -0.7, "HSE06": 0.2, "methods_agree_on_the_sign": "too close to tell"}, "the tetragonal (P4₂/nmc) phase's energy over that of the polar phase in the film's named orientation, in meV per formula unit": {"r²SCAN+rVV10": 5.4, "r²SCAN": 7.5, "PBEsol": 3.9, "LDA": 3.7, "HSE06": 5.0, "methods_agree_on_the_sign": "yes", "note": "In the other case the tetragonal cell has lost many of its eighth bonds."}, "the polar phase's gap, in eV": {"r²SCAN+rVV10": -0.01, "r²SCAN": 0.0, "PBEsol": 0.0, "LDA": 0.01, "HSE06": 0.0, "methods_agree_on_the_sign": "too close to tell"}, "the polar phase's last filled and first empty levels, in eV": {"HSE06": [0.01, 0.0]}}, "phases": {"polar orthorhombic (Pca2₁)": {"search": "PET-MAD relaxed 17 starts, of which 17 kept this phase, and r²SCAN+rVV10 refined 1.", "r²SCAN+rVV10": {"a_b_c_A": [5.25, 5.074, 5.125], "angles_deg": [89.8, 90.0, 90.0], "volume_per_cation_site_A3": 34.12, "by_element": {"Gd": {"coordination": 6.8, "bond_A": 2.319, "bader_charge_e": 2.21}, "Hf": {"coordination": 6.5, "bond_A": 2.126, "bader_charge_e": 2.72}, "O": {"coordination": 3.3, "bond_A": 2.139, "bader_charge_e": -1.37}}, "mean_anion_shifts_from_fluorite_A": {"tetragonal_along_a": 0.31, "polar_along_c": 0.243, "antipolar_along_c": 0.241}, "mean_stress_in_the_plane_GPa": 0.6, "rms_shift_from_the_pure_phase_A": 0.19}, "r²SCAN": {"a_b_c_A": [5.266, 5.087, 5.138], "angles_deg": [89.8, 90.0, 90.0]}, "PBEsol": {"a_b_c_A": [5.244, 5.072, 5.121], "angles_deg": [89.8, 90.0, 90.0]}, "LDA": {"a_b_c_A": [5.194, 5.03, 5.079], "angles_deg": [89.8, 90.0, 90.0]}, "gap_eV": {"r²SCAN+rVV10": 4.23, "r²SCAN": 4.29, "PBEsol": 3.8, "LDA": 3.8, "HSE06": 5.38}, "lowest_sites_found": [{"what": "anion vacancy", "bonded_sites": ["Gd", "Hf", "Hf"], "nearest_dopant_A": 2.0, "nearest_vacancy_A": 5.8}, {"what": "anion vacancy", "bonded_sites": ["Hf", "Hf", "Hf"], "nearest_dopant_A": 3.5, "nearest_vacancy_A": 5.8}]}, "monoclinic (P2₁/c)": {"search": "PET-MAD relaxed 14 starts, of which 6 kept this phase, and r²SCAN+rVV10 refined 7.", "r²SCAN+rVV10": {"a_b_c_A": [5.086, 5.284, 4.969], "angles_deg": [89.2, 93.7, 89.5], "volume_per_cation_site_A3": 33.31, "by_element": {"Gd": {"coordination": 6.6, "bond_A": 2.294, "bader_charge_e": 2.19}, "Hf": {"coordination": 6.5, "bond_A": 2.108, "bader_charge_e": 2.71}, "O": {"coordination": 3.3, "bond_A": 2.117, "bader_charge_e": -1.36}}, "mean_stress_in_the_plane_GPa": -8.4}, "r²SCAN": {"a_b_c_A": [5.112, 5.296, 4.981], "angles_deg": [89.2, 93.6, 89.4]}, "PBEsol": {"a_b_c_A": [5.085, 5.284, 4.962], "angles_deg": [89.2, 93.7, 89.4]}, "LDA": {"a_b_c_A": [5.027, 5.242, 4.923], "angles_deg": [89.2, 93.7, 89.5]}, "gap_eV": {"r²SCAN+rVV10": 4.16, "r²SCAN": 4.28, "PBEsol": 3.71, "LDA": 3.62, "HSE06": 5.28}, "last_filled_and_first_empty_levels'_shifts_from_the_polar_phase_eV": {"HSE06": [-0.1, -0.19]}, "lowest_sites_found": [{"what": "anion vacancy", "bonded_sites": ["Gd", "Hf", "Hf"], "nearest_dopant_A": 2.0, "nearest_vacancy_A": 5.5}, {"what": "anion vacancy", "bonded_sites": ["Hf", "Hf", "Hf"], "nearest_dopant_A": 3.4, "nearest_vacancy_A": 5.5}]}, "antipolar orthorhombic (Pbca)": {"search": "PET-MAD relaxed 22 starts, of which 22 kept this phase, and r²SCAN+rVV10 refined 2.", "r²SCAN+rVV10": {"a_b_c_A": [5.234, 5.053, 5.124], "angles_deg": [90.1, 90.2, 90.4], "volume_per_cation_site_A3": 33.88, "by_element": {"Gd": {"coordination": 6.7, "bond_A": 2.313, "bader_charge_e": 2.21}, "Hf": {"coordination": 6.6, "bond_A": 2.125, "bader_charge_e": 2.72}, "O": {"coordination": 3.4, "bond_A": 2.137, "bader_charge_e": -1.37}}, "mean_stress_in_the_plane_GPa": -0.7}, "r²SCAN": {"a_b_c_A": [5.247, 5.067, 5.139], "angles_deg": [90.0, 90.2, 90.4]}, "PBEsol": {"a_b_c_A": [5.229, 5.051, 5.12], "angles_deg": [90.1, 90.2, 90.4]}, "LDA": {"a_b_c_A": [5.182, 5.01, 5.076], "angles_deg": [90.1, 90.1, 90.3]}, "gap_eV": {"r²SCAN+rVV10": 4.31, "r²SCAN": 4.38, "PBEsol": 3.86, "LDA": 3.83, "HSE06": 5.44}, "last_filled_and_first_empty_levels'_shifts_from_the_polar_phase_eV": {"HSE06": [-0.06, 0.0]}, "lowest_sites_found": [{"what": "anion vacancy", "bonded_sites": ["Gd", "Hf", "Hf"], "nearest_dopant_A": 2.0, "nearest_vacancy_A": 5.2}, {"what": "anion vacancy", "bonded_sites": ["Hf", "Hf", "Hf"], "nearest_dopant_A": 3.5, "nearest_vacancy_A": 5.2}]}, "tetragonal (P4₂/nmc)": {"search": "PET-MAD relaxed 19 starts, of which 19 kept this phase, and r²SCAN+rVV10 refined 3.", "r²SCAN+rVV10": {"a_b_c_A": [5.133, 5.129, 5.121], "angles_deg": [89.3, 91.4, 90.7], "volume_per_cation_site_A3": 33.69, "by_element": {"Gd": {"coordination": 7.7, "bond_A": 2.361, "bader_charge_e": 2.22}, "Hf": {"coordination": 6.7, "bond_A": 2.138, "bader_charge_e": 2.73}, "O": {"coordination": 3.4, "bond_A": 2.157, "bader_charge_e": -1.38}}, "mean_stress_in_the_plane_GPa": 1.0, "rms_shift_from_the_pure_phase_A": 0.28, "share_of_Hf_and_Zr_with_eight_bonds_of_those_that_vacancies_allow": 0.57}, "r²SCAN": {"a_b_c_A": [5.152, 5.143, 5.13], "angles_deg": [89.3, 91.4, 90.6]}, "PBEsol": {"a_b_c_A": [5.122, 5.126, 5.124], "angles_deg": [89.2, 91.3, 90.8]}, "LDA": {"a_b_c_A": [5.075, 5.077, 5.084], "angles_deg": [89.3, 91.2, 90.8]}, "gap_eV": {"r²SCAN+rVV10": 4.82, "r²SCAN": 4.82, "PBEsol": 4.29, "LDA": 4.27, "HSE06": 6.0}, "last_filled_and_first_empty_levels'_shifts_from_the_polar_phase_eV": {"HSE06": [0.0, 0.62]}, "lowest_sites_found": [{"what": "anion vacancy", "bonded_sites": ["Hf", "Hf", "Hf", "Hf"], "nearest_dopant_A": 4.1, "nearest_vacancy_A": 6.3}, {"what": "anion vacancy", "bonded_sites": ["Hf", "Hf", "Hf", "Hf"], "nearest_dopant_A": 4.1, "nearest_vacancy_A": 6.3}]}, "best-oriented polar": {"search": "PET-MAD relaxed 22 starts, of which 22 kept this phase, and r²SCAN+rVV10 refined 3.", "r²SCAN+rVV10": {"a_b_c_A": [5.25, 5.074, 5.125], "angles_deg": [89.8, 90.0, 90.0], "volume_per_cation_site_A3": 34.12, "by_element": {"Gd": {"coordination": 6.8, "bond_A": 2.319, "bader_charge_e": 2.21}, "Hf": {"coordination": 6.5, "bond_A": 2.126, "bader_charge_e": 2.72}, "O": {"coordination": 3.3, "bond_A": 2.139, "bader_charge_e": -1.37}}, "mean_stress_in_the_plane_GPa": 0.6}, "r²SCAN": {"a_b_c_A": [5.266, 5.087, 5.138], "angles_deg": [89.8, 90.0, 90.0]}, "PBEsol": {"a_b_c_A": [5.244, 5.072, 5.121], "angles_deg": [89.8, 90.0, 90.0]}, "LDA": {"a_b_c_A": [5.194, 5.03, 5.079], "angles_deg": [89.8, 90.0, 90.0]}, "gap_eV": {"r²SCAN+rVV10": 4.23, "r²SCAN": 4.29, "PBEsol": 3.8, "LDA": 3.8, "HSE06": 5.38}, "last_filled_and_first_empty_levels'_shifts_from_the_polar_phase_eV": {"HSE06": [0.0, 0.0]}}, "non-polar orthorhombic (Pbcn)": {"not_found": "It wasn't found without stress, so it wasn't tried as a film."}}, "r²SCAN+rVV10_structure_of_the_polar_phase": {"cell_A": [[10.499, 0.017, 0.012], [-0.012, 10.147, 0.012], [-0.012, 0.017, 10.249]], "fractional_positions": {"Gd": "0.0139 0.0022 0.9996; 0.2380 0.5155 0.2681; 0.4999 0.5102 0.5006; 0.4871 0.7467 0.7521", "Hf": "0.0162 0.0097 0.4940; 0.9842 0.2439 0.2465; 0.9813 0.2427 0.7513; 0.0191 0.5071 0.0022; 0.0081 0.5057 0.5066; 0.9823 0.7413 0.2489; 0.9795 0.7381 0.7487; 0.2353 0.0102 0.2507; 0.2360 0.0080 0.7391; 0.2602 0.2288 0.9813; 0.2642 0.2428 0.4996; 0.2312 0.5088 0.7521; 0.2659 0.7393 0.0011; 0.2398 0.7475 0.5162; 0.5199 0.0075 0.0011; 0.5237 0.0248 0.5165; 0.5032 0.2330 0.2533; 0.4880 0.2472 0.7577; 0.5177 0.5058 0.9935; 0.4912 0.7391 0.2319; 0.7396 0.0044 0.2506; 0.7392 0.0092 0.7515; 0.7679 0.2432 0.0016; 0.7718 0.2453 0.4969; 0.7312 0.5085 0.2494; 0.7339 0.5092 0.7476; 0.7687 0.7343 0.9938; 0.7616 0.7401 0.4960", "O": "0.1443 0.1508 0.1245; 0.1199 0.1515 0.3721; 0.1342 0.1411 0.6182; 0.1252 0.1462 0.8612; 0.0749 0.4037 0.1766; 0.1761 0.4145 0.4581; 0.0634 0.4095 0.6894; 0.1862 0.4055 0.9357; 0.1278 0.6550 0.1248; 0.1032 0.6468 0.3850; 0.1208 0.6403 0.6317; 0.1155 0.6385 0.8764; 0.0718 0.9095 0.1933; 0.1833 0.9147 0.4224; 0.0784 0.8962 0.6608; 0.1917 0.8939 0.9013; 0.3868 0.1364 0.1249; 0.3782 0.0920 0.3791; 0.3888 0.1278 0.6250; 0.3691 0.0958 0.8714; 0.3916 0.3518 0.3686; 0.3223 0.3493 0.6711; 0.4272 0.3374 0.9316; 0.3899 0.6036 0.1259; 0.3677 0.6769 0.3824; 0.3561 0.6153 0.6298; 0.3632 0.5999 0.8829; 0.3229 0.8510 0.1761; 0.3397 0.8769 0.6298; 0.4357 0.8386 0.9500; 0.6415 0.1382 0.1267; 0.6238 0.1431 0.3790; 0.6375 0.1547 0.6241; 0.6161 0.1435 0.8773; 0.5609 0.4022 0.1683; 0.6746 0.3964 0.4141; 0.5680 0.4115 0.6916; 0.6823 0.4035 0.9264; 0.6338 0.6397 0.1200; 0.6163 0.6492 0.3635; 0.6385 0.6427 0.6201; 0.6270 0.6365 0.8776; 0.5684 0.9143 0.1807; 0.6592 0.9010 0.4264; 0.5756 0.9290 0.6797; 0.6820 0.9070 0.9269; 0.8811 0.1121 0.1328; 0.8674 0.1047 0.3775; 0.8879 0.1049 0.6251; 0.8611 0.1152 0.8721; 0.8186 0.3459 0.1768; 0.9326 0.3416 0.4235; 0.8204 0.3446 0.6701; 0.9363 0.3378 0.9314; 0.8828 0.6052 0.1239; 0.8602 0.6039 0.3746; 0.8788 0.6080 0.6244; 0.8698 0.5953 0.8731; 0.8193 0.8426 0.1701; 0.9227 0.8463 0.4227; 0.8186 0.8437 0.6729; 0.9250 0.8290 0.9159"}}, "notes_on_the_results": {"doubts": ["The cell that is listed as tetragonal is so only on average. It has distorted with the cell's own period, and only 57% of the Hf and Zr that could have eight bonds keep them. An undistorted tetragonal phase would lie higher."]}, "run_times": ["one phase's search with PET-MAD, and its r²SCAN+rVV10 relaxations in our DFT code, 4 runs (94 atoms): 1,795 to 2,089 s each on 4 vCPUs (AMD EPYC, Intel Xeon).", "one phase's search with PET-MAD, and its r²SCAN+rVV10 relaxations in our DFT code, 6 runs (94 atoms): 2,212 to 5,699 s each on 8 vCPUs (AMD EPYC).", "tighter r²SCAN+rVV10 relaxations of the phases in our DFT code, 6 runs (94 atoms): 80 to 103 s each on 8 vCPUs (AMD EPYC 9755, Intel Xeon).", "one phase's r²SCAN+rVV10 relaxations in our DFT code as a clamped film, with starts and steps from PET-MAD, 6 runs (94 atoms): 211 to 914 s each on 8 vCPUs (AMD EPYC, AMD EPYC 9755, Intel Xeon).", "r²SCAN+rVV10 single points in our DFT code, with a search for lower electronic states and Bader charges (94 atoms): 3,685 s on 8 vCPUs (Intel Xeon).", "the phases, bands and saddle relaxed again in r²SCAN, in our DFT code, with steps from PET-MAD, 2 runs (94 atoms): 209 to 2,785 s each on 8 vCPUs (AMD EPYC 9755, Intel Xeon).", "tighter r²SCAN relaxations of the phases in our DFT code, 2 runs (94 atoms): 76 to 318 s each on 8 vCPUs (AMD EPYC, AMD EPYC 9755).", "r²SCAN single points in our DFT code, with a search for lower electronic states (94 atoms): 1,240 s on 8 vCPUs (Intel Xeon).", "the phases, bands and saddle relaxed again in PBEsol, in our DFT code, with steps from PET-MAD, 2 runs (94 atoms): 97 to 1,816 s each on 8 vCPUs (AMD EPYC, AMD EPYC 9755).", "tighter PBEsol relaxations of the phases in our DFT code, 2 runs (94 atoms): 36 to 467 s each on 8 vCPUs (AMD EPYC, AMD EPYC 9755).", "PBEsol single points in our DFT code, with a search for lower electronic states (94 atoms): 611 s on 8 vCPUs (AMD EPYC).", "the phases, bands and saddle relaxed again in LDA, in our DFT code, with steps from PET-MAD, 2 runs (94 atoms): 157 to 1,920 s each on 8 vCPUs (AMD EPYC 9755, Intel Xeon).", "tighter LDA relaxations of the phases in our DFT code, 2 runs (94 atoms): 57 to 198 s each on 8 vCPUs (AMD EPYC, AMD EPYC 9755).", "LDA single points in our DFT code, with a search for lower electronic states (94 atoms): 418 s on 8 vCPUs (AMD EPYC).", "HSE06 single points in our DFT code, with a search for lower electronic states, 3 runs (94 atoms): 14 to 82 s each on one H100."]}